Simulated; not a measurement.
{"material": "amorphous SiO₂/largely crystalline HfO₂ with an oxide layer of 75% Nb and 25% Ca", "family": "dipole layers between amorphous silica and largely crystalline hafnia", "design": {"dopant": "Ca", "codopant": "Nb", "share": 75}, "added_cations_1e14_per_cm2": {"Ca": 1.81, "Nb": 5.44}, "method": "Learned potentials made this structure. NEP89 quenched the two films, and PET-MAD relaxed them, and then, with every mass set to 25 u, melted the middle of the stack at 5000 K, held it at 3200 K for 4.5 ps, cooled it to 1400 K in 9 ps and then to 100 K, and relaxed it. r²SCAN at 500 eV (PAW, Γ point, dipole correction) then relaxed it for up to 12 steps, towards 0.12 eV/Å. Atoms tagged 0 stayed where the potentials put them, and those tagged 2 moved as one body. The undoped stacks' and crystalline oxides' values were calculated beforehand in the DFT code, with the same PAW files. A threshold shift is the vacuum step of a blank, which is the same stack with a layer of HfO₂, less this stack's.", "check_against_measurements": "This method missed its check: for six elements, differences between mean shifts were 0.32 V off, where 0.25 was allowed and predicting no change gives 0.44. That supports a large change's direction, and not its size. The other quantities are unchecked. No measured shift was compared for Ca. No measured shift was compared for Nb.", "limits": "There is no silicon channel, gate metal or fixed charge, and the layer was put at the interface by hand. The potentials have no explicit long-range electrostatics. PET-MAD's energies favour large dipoles more than r²SCAN's do, so it probably exaggerates differences between layers. The slab's free faces can set its gap. The melt's height is fixed by an assumed volume for each oxide, which the added thickness mostly repeats.", "note": "This is one small glass. Its step scatters from glass to glass by 0.6 to 1.2 V, depending on the layer, so only the mean of many is a prediction. A state's shares are as the DFT code divides it among the atoms, and another division would give other shares.", "zero_of_the_shifts": "The blank only adds HfO₂ to HfO₂, which should shift nothing, yet its vacuum step lies 0.26 ± 0.05 V from that of the stack with no layer, for an unknown cause. So the zero of these shifts is unsure by about that much, and those from the blank were mostly more negative than the measured ones.", "threshold_shift_of_all_cells_V": {"mean": -0.289, "standard_error": 0.073, "cells": 126, "mean_from_the_stack_with_no_layer": -0.029}, "r2SCAN": {"vacuum_step_hafnia_less_silica_eV": -0.506, "slab_gap_eV": 2.269, "highest_filled_state_shares": {"Si": 0.0, "O": 0.95, "Hf": 0.04, "Nb": 0.0, "Ca": 0.0}, "lowest_empty_state_shares": {"Si": 0.0, "O": 0.32, "Hf": 0.03, "Nb": 0.65, "Ca": 0.0}, "threshold_shift_V": -0.974, "largest_force_left_eV_per_angstrom": 0.101, "dopants": {"Ca": {"effective_coordination_number": 4.04, "oxygen_bond_angstrom": 2.302, "share_of_its_oxygens_on_Si": 0.57, "share_of_its_oxygens_on_Hf": 0.0}, "Nb": {"effective_coordination_number": 4.7, "oxygen_bond_angstrom": 1.917, "share_of_its_oxygens_on_Si": 0.35, "share_of_its_oxygens_on_Hf": 0.43}}, "Si_O_Si_bridges": 39, "oxygens_on_one_Si": 19, "O_O_bonds": 0}, "structure_from_the_learned_potentials": {"cell_angstrom": [10.5, 10.5, 30.0], "elements": "Si O Si O O O O O O Si O O Si O O O Si O O O Si O O O Si O O O O O Si O Si Si Si Si Si Si O O O O O Si Si O O O Si O O Si O Si Si O O Si O Si O O O O Si O O O O O Si O O Hf O O O O O O O O Hf Hf O Hf O O Hf O O O O O O O O O Hf Hf Hf Hf Hf Hf Hf O Hf O O O O O Hf Hf Hf Hf O O O Hf O O O Hf O O O Hf O O O O O Hf Hf O O O O Hf O Hf O O O O Nb O O Nb O Nb O O Nb Nb O Ca O O Nb O O Ca O O O O O", "tags": "0010100110000100011111110000010100001110001101101101011001100100011011102112212211121121212121122212121112211112112122112222112222121221121212211111111111111111111111111", "positions_angstrom": [[4.132, 8.754, 6.139], [2.688, 8.373, 5.438], [3.002, 9.036, 11.2], [7.721, 10.191, 6.501], [7.443, 6.895, 12.76], [3.812, 10.216, 6.747], [1.936, 1.716, 6.258], [4.854, 1.533, 10.285], [3.206, 5.564, 14.795], [5.612, 3.394, 6.851], [0.353, 2.418, 8.348], [10.269, 0.332, 6.854], [8.254, 7.881, 8.675], [9.599, 2.876, 10.509], [8.756, 3.938, 8.11], [3.432, 5.638, 8.558], [9.342, 2.672, 8.941], [2.583, 2.834, 10.55], [1.24, 5.803, 12.994], [7.119, 2.699, 10.664], [2.052, 4.767, 13.993], [4.972, 0.535, 16.407], [8.511, 2.921, 12.947], [1.662, 6.098, 10.397], [0.407, 1.832, 6.809], [3.043, 1.366, 8.527], [9.001, 9.326, 8.658], [4.945, 4.82, 6.428], [0.233, 7.231, 5.759], [1.705, 8.305, 11.9], [9.237, 6.753, 6.197], [3.334, 8.071, 9.922], [8.638, 3.799, 6.483], [2.546, 6.866, 9.182], [3.883, 5.871, 7.003], [1.753, 7.31, 6.285], [0.99, 6.862, 11.807], [7.01, 8.375, 19.377], [2.646, 0.06, 10.763], [9.83, 2.774, 5.982], [2.514, 5.866, 6.107], [5.71, 3.415, 8.456], [3.35, 9.623, 14.624], [8.367, 3.393, 11.426], [7.04, 8.724, 6.281], [5.676, 8.496, 14.303], [3.892, 6.104, 12.006], [8.46, 1.379, 8.463], [5.685, 2.886, 9.993], [8.386, 0.111, 12.815], [4.424, 7.41, 7.027], [8.346, 6.563, 11.494], [5.634, 8.903, 5.477], [5.438, 1.389, 15.09], [4.63, 9.575, 13.689], [9.16, 6.843, 7.82], [8.917, 5.226, 5.77], [3.222, 1.432, 10.101], [7.89, 7.337, 10.133], [3.354, 1.25, 6.959], [6.888, 8.104, 7.803], [9.907, 7.063, 11.684], [7.098, 3.296, 6.186], [4.581, 2.198, 6.447], [8.854, 0.055, 7.613], [2.049, 2.111, 16.876], [4.227, 7.106, 16.449], [1.863, 7.658, 7.904], [4.994, 4.107, 10.819], [1.919, 8.723, 16.738], [3.36, 5.721, 16.473], [8.114, 7.74, 5.535], [9.155, 1.586, 24.508], [3.808, 9.056, 16.551], [5.277, 1.493, 20.776], [6.346, 1.584, 24.558], [9.156, 5.088, 24.506], [10.098, 1.216, 17.251], [1.416, 3.335, 22.747], [3.911, 8.584, 24.509], [8.569, 0.153, 19.335], [3.087, 8.572, 20.969], [1.58, 1.783, 19.082], [10.45, 10.333, 24.135], [2.708, 1.632, 20.922], [4.198, 3.229, 20.442], [3.906, 1.591, 24.504], [5.264, 4.968, 20.352], [7.783, 1.585, 23.035], [0.345, 3.419, 18.699], [3.947, 6.834, 22.55], [0.247, 6.707, 18.785], [9.162, 8.586, 24.509], [2.901, 3.495, 18.929], [1.257, 10.305, 19.409], [3.903, 5.088, 24.51], [6.345, 5.084, 24.56], [3.941, 3.342, 22.549], [4.056, 2.576, 17.246], [5.2, 6.835, 24.135], [6.831, 5.304, 19.134], [2.535, 5.086, 23.033], [9.481, 3.416, 20.389], [9.495, 6.809, 20.391], [4.026, 6.75, 20.48], [6.666, 3.335, 22.746], [10.453, 6.835, 24.131], [1.089, 3.885, 14.89], [8.483, 10.268, 15.446], [7.861, 1.943, 20.889], [7.264, 8.979, 17.838], [9.192, 3.334, 22.552], [1.498, 8.397, 18.604], [1.507, 5.138, 19.058], [7.783, 5.085, 23.035], [3.918, 10.344, 20.223], [9.195, 10.334, 22.551], [1.096, 5.086, 24.556], [8.001, 5.087, 20.847], [10.015, 10.237, 20.615], [1.096, 1.584, 24.562], [6.352, 8.586, 24.561], [6.669, 10.334, 22.743], [5.195, 3.335, 24.133], [2.785, 6.772, 19.0], [7.007, 2.026, 15.154], [6.671, 6.836, 22.748], [5.203, 10.333, 24.133], [1.419, 10.336, 22.747], [3.946, 10.332, 22.552], [7.982, 8.499, 20.781], [9.196, 6.836, 22.549], [10.459, 1.427, 14.53], [2.538, 8.586, 23.035], [2.532, 1.586, 23.036], [5.76, 7.293, 19.536], [2.79, 5.058, 20.915], [1.422, 6.837, 22.741], [9.177, 3.479, 16.023], [10.446, 3.334, 24.135], [5.664, 2.835, 18.705], [7.788, 8.585, 23.036], [1.103, 8.584, 24.558], [3.572, 1.15, 18.686], [8.027, 6.908, 18.947], [5.423, 0.532, 13.704], [6.762, 1.217, 19.553], [4.305, 4.561, 17.045], [10.055, 9.004, 17.778], [7.631, 3.204, 16.972], [1.885, 5.455, 17.05], [0.392, 2.464, 16.046], [7.342, 1.356, 17.645], [2.845, 3.801, 12.935], [3.248, 4.576, 11.286], [8.748, 10.128, 17.357], [6.032, 9.88, 19.796], [7.82, 8.742, 13.908], [3.651, 9.164, 18.575], [0.076, 1.712, 20.614], [8.601, 1.325, 14.058], [4.542, 2.7, 15.252], [0.206, 8.396, 20.684], [5.259, 6.384, 13.773], [8.306, 4.977, 11.238], [8.213, 3.651, 18.76], [4.288, 9.123, 12.16], [0.082, 5.058, 20.689], [6.843, 4.842, 17.038]]}, "structure_after_r2SCAN": {"cell_angstrom": [10.5, 10.5, 30.0], "elements": "Si O Si O O O O O O Si O O Si O O O Si O O O Si O O O Si O O O O O Si O Si Si Si Si Si Si O O O O O Si Si O O O Si O O Si O Si Si O O Si O Si O O O O Si O O O O O Si O O Hf O O O O O O O O Hf Hf O Hf O O Hf O O O O O O O O O Hf Hf Hf Hf Hf Hf Hf O Hf O O O O O Hf Hf Hf Hf O O O Hf O O O Hf O O O Hf O O O O O Hf Hf O O O O Hf O Hf O O O O Nb O O Nb O Nb O O Nb Nb O Ca O O Nb O O Ca O O O O O", "tags": "0010100110000100011111110000010100001110001101101101011001100100011011102112212211121121212121122212121112211112112122112222112222121221121212211111111111111111111111111", "positions_angstrom": [[4.132, 8.754, 6.139], [2.688, 8.373, 5.438], [3.028, 9.046, 11.204], [7.721, 10.191, 6.501], [7.424, 7.123, 12.791], [3.812, 10.216, 6.747], [1.936, 1.716, 6.258], [4.869, 1.558, 10.269], [3.104, 5.97, 14.764], [5.612, 3.394, 6.851], [0.353, 2.418, 8.348], [10.269, 0.332, 6.854], [8.254, 7.881, 8.675], [9.579, 2.965, 10.496], [8.756, 3.938, 8.11], [3.432, 5.638, 8.558], [9.342, 2.672, 8.941], [2.572, 2.812, 10.63], [1.236, 5.834, 12.852], [7.11, 2.799, 10.678], [2.053, 5.006, 14.014], [4.792, 0.891, 16.356], [8.541, 2.932, 12.942], [1.575, 6.152, 10.326], [0.407, 1.832, 6.809], [3.043, 1.366, 8.527], [9.001, 9.326, 8.658], [4.945, 4.82, 6.428], [0.233, 7.231, 5.759], [1.699, 8.348, 11.867], [9.237, 6.753, 6.197], [3.347, 8.078, 9.92], [8.638, 3.799, 6.483], [2.546, 6.866, 9.182], [3.883, 5.871, 7.003], [1.753, 7.31, 6.285], [0.95, 6.931, 11.719], [6.969, 8.938, 19.493], [2.694, 0.068, 10.767], [9.83, 2.774, 5.982], [2.514, 5.866, 6.107], [5.71, 3.415, 8.456], [3.28, 9.811, 14.593], [8.364, 3.471, 11.45], [7.04, 8.724, 6.281], [5.774, 8.946, 14.304], [3.814, 6.18, 11.869], [8.46, 1.379, 8.463], [5.671, 2.935, 10.009], [8.38, 0.096, 13.069], [4.424, 7.41, 7.027], [8.308, 6.673, 11.544], [5.634, 8.903, 5.477], [5.381, 1.717, 15.079], [4.595, 9.882, 13.708], [9.16, 6.843, 7.82], [8.917, 5.226, 5.77], [3.242, 1.443, 10.104], [7.862, 7.34, 10.123], [3.354, 1.25, 6.959], [6.888, 8.104, 7.803], [9.875, 7.166, 11.672], [7.098, 3.296, 6.186], [4.581, 2.198, 6.447], [8.854, 0.055, 7.613], [2.018, 2.651, 16.887], [3.983, 7.626, 16.446], [1.863, 7.658, 7.904], [4.929, 4.121, 10.838], [1.698, 9.403, 17.004], [3.21, 6.2, 16.457], [8.114, 7.74, 5.535], [9.098, 2.126, 24.57], [3.577, 9.56, 16.618], [5.16, 2.026, 20.814], [6.289, 2.123, 24.62], [9.099, 5.628, 24.568], [10.215, 1.659, 17.52], [1.359, 3.874, 22.809], [3.854, 9.124, 24.571], [8.4, 0.767, 19.558], [3.009, 9.048, 20.994], [1.508, 2.29, 19.101], [10.393, 10.872, 24.197], [2.633, 2.25, 20.978], [4.095, 3.773, 20.529], [3.849, 2.13, 24.566], [5.219, 5.467, 20.328], [7.726, 2.125, 23.097], [0.279, 3.951, 18.738], [3.89, 7.373, 22.612], [0.265, 7.282, 18.898], [9.105, 9.126, 24.571], [2.843, 3.997, 18.97], [1.464, 10.829, 19.747], [3.846, 5.628, 24.572], [6.288, 5.624, 24.622], [3.884, 3.881, 22.611], [4.016, 3.082, 17.275], [5.143, 7.374, 24.197], [6.826, 5.874, 19.201], [2.478, 5.626, 23.095], [9.42, 3.932, 20.445], [9.484, 7.342, 20.48], [4.007, 7.25, 20.54], [6.609, 3.875, 22.808], [10.396, 7.375, 24.193], [1.001, 4.256, 14.924], [8.668, 10.498, 15.705], [7.703, 2.613, 20.952], [7.288, 9.5, 17.955], [9.135, 3.873, 22.614], [1.563, 8.923, 18.914], [1.459, 5.65, 19.093], [7.726, 5.625, 23.097], [3.788, 10.881, 20.271], [9.138, 10.873, 22.613], [1.039, 5.625, 24.618], [7.971, 5.626, 20.902], [10.011, 10.682, 20.645], [1.039, 2.124, 24.624], [6.295, 9.126, 24.623], [6.612, 10.874, 22.805], [5.138, 3.875, 24.195], [2.815, 7.22, 19.019], [7.01, 2.092, 15.125], [6.614, 7.376, 22.81], [5.146, 10.873, 24.195], [1.362, 10.875, 22.809], [3.889, 10.871, 22.614], [7.973, 9.042, 20.855], [9.139, 7.376, 22.611], [10.427, 1.76, 14.741], [2.481, 9.126, 23.097], [2.475, 2.125, 23.098], [5.768, 7.811, 19.659], [2.752, 5.578, 20.972], [1.365, 7.376, 22.803], [9.04, 3.824, 16.13], [10.389, 3.873, 24.197], [5.636, 3.275, 18.628], [7.731, 9.125, 23.098], [1.046, 9.123, 24.62], [3.491, 1.639, 18.687], [8.028, 7.446, 19.012], [5.13, 0.942, 13.655], [6.683, 1.755, 19.647], [4.165, 5.052, 17.03], [9.997, 9.718, 18.581], [7.459, 3.688, 17.072], [1.743, 5.94, 17.055], [0.311, 2.914, 16.152], [7.357, 1.795, 17.692], [2.905, 3.933, 13.096], [3.193, 4.565, 11.362], [8.759, 10.68, 17.615], [5.963, 10.4, 19.878], [7.947, 8.762, 14.288], [3.668, 9.62, 18.657], [-0.035, 2.201, 20.612], [8.599, 1.434, 14.182], [4.769, 3.18, 15.354], [0.24, 8.87, 20.942], [5.125, 6.938, 13.512], [8.278, 5.068, 11.384], [8.143, 4.157, 18.795], [4.274, 9.127, 12.243], [0.042, 5.569, 20.729], [6.761, 5.374, 17.123]]}, "run_times": ["melt and quench of 2 cells with the learned potential PET-MAD, 64 runs (169 atoms): 3,051 to 6,367 s each on 4 vCPUs (AMD EPYC).", "r²SCAN relaxation, 128 runs (169 atoms): 98 to 828 s each on 16 vCPUs (AMD EPYC, Intel Xeon).", "HSE06 single point, 3 runs (169 atoms): 492 to 898 s each on 16 vCPUs (AMD EPYC, Intel Xeon)."]}